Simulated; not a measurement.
{"material": "Ir(001) on ZrSiO₄(101) (zircon structure)", "family": "metal films on oxides and halides", "design": {"metal": "Ir(001)", "substrate": "ZrSiO4(101)"}, "interface": "Ir(001) on ZrSiO₄(101) (zircon structure)", "metal_structure": "fcc", "model": "A clean film on a clean face, at 0 K. It is strained to a common cell with at least six of its atoms to a layer, and never to a smaller one or a multiple of that, even where the two lattices match, so it usually meets the face at many different sites. The work of adhesion is the work to part them, or twice the metal's surface energy if that is less. The contact angle follows from it by the Young–Dupré equation.", "method": "r²SCAN+rVV10 with PAW at 450 eV, in the DFT code. The learned potential PET-MAD searched for the face's reconstruction and the film's placing, and DFT relaxed the lowest that it found, with the ceramic's lower half held and the film's outer layers rigid. There is no dipole correction. Each material's crystal and surface energy, and an insulator's band edges, were calculated once beforehand, and aren't among this design's timed runs.", "check_against_measurements": {"summary": "The work of adhesion was compared with published wetting, mostly read at second hand (Harding 1970, Ogino 1973, Li 1992, Gladkikh 2015, and others). Nearly all is of liquid drops, whose works were divided by 0.78, the median ratio of the liquids' measured tensions to the calculated surface energies. On 46 pairs, changes were 0.73 J/m² off, against 0.84 for predicting none, but changes of substrate alone were no better than predicting none, and Fe, Co and Ni on silica came out about 1 J/m² too low. So the least change is supported only for a change of metal. A single contact angle, fitted to all pairs, does better, at 0.60. Pairs that reacted in the laboratory were left out, though some are allowed here, such as Ti on MgO. The angle was not scored, and the height and the barrier are unchecked. Three pairs that were found later, on Y₂O₃ and BaTiO₃, were missed by 0.4 to 0.6 J/m², and leave those figures nearly as they are. Only 16 of the listed crystals were compared, so the rest are unchecked, as are films of Sb, Bi and compounds.", "properties": {"work of adhesion": {"bar": "missed, with an error in a change of 0.73 J/m² where at most 0.45 was allowed, and 73% of signs right where 80% were needed", "least_change_taken_as_resolved": "0.8 J/m²"}}, "failed": {"a work of adhesion's change between two substrates": "an error in a change of 0.68 J/m², against a bar of 0.45 and 0.60 for predicting no change"}}, "caution": "Some of these results are doubtful; see the notes after them.", "work_of_adhesion_J_per_m2": 1.83, "work_to_part_J_per_m2": 1.83, "work_to_part_before_sides_relax_J_per_m2": 2.33, "work_to_part_by_PET_MAD_J_per_m2": 1.37, "given_back_as_sides_relax_J_per_m2": {"film": 0.16, "ceramic": 0.35}, "contact_angle_degrees": 119, "metal_surface_energy_J_per_m2": 3.55, "ceramic_surface_energy_mean_of_both_faces_J_per_m2": 1.92, "first_layer_above_highest_ceramic_atom_angstrom": 2.08, "first_layer_to_nearest_ceramic_atom": {"Ir–Zr": {"least_angstrom": 2.62, "mean_angstrom": 2.96, "film_atoms": 8, "film_atoms_near_the_least": 6, "near_means_within_angstrom": 0.35}, "Ir–O": {"least_angstrom": 2.15, "mean_angstrom": 2.46, "film_atoms": 8, "film_atoms_near_the_least": 6, "near_means_within_angstrom": 0.35}, "Ir–Si": {"least_angstrom": 3.21, "mean_angstrom": 3.62, "film_atoms": 8, "film_atoms_near_the_least": 5, "near_means_within_angstrom": 0.35}}, "in_the_top_angstrom_of_a_cell_of_the_bare_face": "4 O, 1 Zr and 1 Si", "area_angstrom2": 58.9, "film_principal_strains": [0.0316, -0.0292], "angle_as_laid_between_film_shortest_in_plane_bond_and_face_shortest_repeat_degrees": 0.0, "k_mesh": [5, 3, 1], "electron_barrier_with_HSE06_edges_eV": 3.13, "ceramic_HSE06_gap_on_its_mesh_eV": 6.51, "barrier_range_over_the_middle_atoms_eV": 0.68, "barrier_definition": "The bulk's HSE06 conduction edge, lined up on the electrostatic potential at the slab's middle atoms, less the slab's r²SCAN+rVV10 Fermi level. The range is the span of those atoms' line-ups. That span is between single sites of a thin, relaxed slab, and isn't the mean's error. In 173 test designs the innermost atoms alone moved the mean by at most about 0.25 eV.", "bulk_HSE06_and_r2SCAN_edges_seconds_on_16_CPUs": 24, "structure_relaxed_by_PET_MAD": {"cell_angstrom": [[5.548, 0.0, 0.0], [2.322, 10.616, 0.0], [0.0, 0.0, 26.265]], "elements": ["Zr", "Zr", "O", "O", "O", "O", "O", "O", "O", "O", "Si", "Si", "Si", "Si", "O", "O", "O", "O", "O", "O", "O", "O", "Zr", "Zr", "Zr", "Zr", "O", "O", "O", "O", "O", "O", "O", "O", "Si", "Si", "Si", "Si", "O", "O", "O", "O", "O", "O", "O", "O", "Zr", "Zr", "Ir", "Ir", "Ir", "Ir", "Ir", "Ir", "Ir", "Ir", "Ir", "Ir", "Ir", "Ir", "Ir", "Ir", "Ir", "Ir", "Ir", "Ir", "Ir", "Ir", "Ir", "Ir", "Ir", "Ir", "Ir", "Ir", "Ir", "Ir", "Ir", "Ir", "Ir", "Ir"], "positions_angstrom": [[0.808, 1.458, 5.588], [4.743, 6.766, 5.588], [1.8, 3.21, 5.5], [5.735, 8.518, 5.5], [3.356, 5.307, 5.5], [7.29, 10.615, 5.5], [4.733, 2.661, 5.89], [3.12, 7.969, 5.89], [2.374, 0.297, 6.271], [6.309, 5.605, 6.271], [2.102, 4.612, 6.243], [6.036, 9.92, 6.243], [4.793, 2.616, 7.475], [3.18, 7.924, 7.475], [0.576, 1.629, 7.636], [4.51, 6.937, 7.636], [2.226, 4.519, 7.909], [6.161, 9.827, 7.909], [3.516, 2.037, 8.271], [1.903, 7.345, 8.271], [4.976, 4.005, 8.271], [3.363, 9.313, 8.271], [2.096, 0.502, 8.592], [6.031, 5.81, 8.592], [3.22, 3.806, 9.64], [7.136, 9.094, 9.652], [0.334, 0.281, 10.009], [4.267, 5.612, 9.998], [1.85, 2.228, 10.116], [5.744, 7.55, 10.109], [1.441, 5.082, 10.377], [5.374, 10.342, 10.329], [4.807, 2.704, 10.634], [3.114, 7.975, 10.704], [0.512, 1.66, 10.832], [4.418, 6.98, 10.858], [1.666, 4.987, 11.999], [5.538, 10.294, 11.955], [3.076, 4.167, 11.896], [6.884, 9.377, 11.954], [0.45, 1.473, 12.442], [4.398, 6.838, 12.474], [6.195, 4.105, 12.88], [4.334, 9.571, 12.779], [3.292, 1.164, 12.598], [1.684, 6.406, 12.814], [4.456, 2.908, 12.726], [2.787, 8.18, 12.824], [5.98, 1.31, 14.719], [8.706, 1.356, 14.744], [9.936, 3.853, 15.207], [9.859, 6.63, 14.983], [9.698, 9.642, 14.916], [7.187, 3.734, 14.956], [12.612, 6.653, 14.958], [12.496, 9.504, 15.075], [6.0, 0.016, 16.965], [8.74, 0.031, 17.003], [8.537, 2.671, 16.967], [8.488, 5.346, 16.877], [8.428, 7.991, 16.841], [11.391, 2.64, 16.99], [11.304, 5.314, 16.917], [11.199, 7.971, 16.862], [7.289, 1.346, 18.848], [10.063, 1.346, 18.848], [9.95, 4.0, 18.848], [9.837, 6.654, 18.848], [9.724, 9.308, 18.848], [7.176, 4.0, 18.848], [12.61, 6.654, 18.848], [12.498, 9.308, 18.848], [5.958, 0.019, 20.765], [8.732, 0.019, 20.765], [8.619, 2.673, 20.765], [8.506, 5.327, 20.765], [8.393, 7.981, 20.765], [11.393, 2.673, 20.765], [11.28, 5.327, 20.765], [11.167, 7.981, 20.765]]}, "structure_relaxed_by_DFT": {"cell_angstrom": [[5.548, 0.0, 0.0], [2.322, 10.616, 0.0], [0.0, 0.0, 26.265]], "elements": ["Zr", "Zr", "O", "O", "O", "O", "O", "O", "O", "O", "Si", "Si", "Si", "Si", "O", "O", "O", "O", "O", "O", "O", "O", "Zr", "Zr", "Zr", "Zr", "O", "O", "O", "O", "O", "O", "O", "O", "Si", "Si", "Si", "Si", "O", "O", "O", "O", "O", "O", "O", "O", "Zr", "Zr", "Ir", "Ir", "Ir", "Ir", "Ir", "Ir", "Ir", "Ir", "Ir", "Ir", "Ir", "Ir", "Ir", "Ir", "Ir", "Ir", "Ir", "Ir", "Ir", "Ir", "Ir", "Ir", "Ir", "Ir", "Ir", "Ir", "Ir", "Ir", "Ir", "Ir", "Ir", "Ir"], "positions_angstrom": [[0.808, 1.458, 5.588], [4.743, 6.766, 5.588], [1.8, 3.21, 5.5], [5.735, 8.518, 5.5], [3.356, 5.307, 5.5], [7.29, 10.615, 5.5], [4.733, 2.661, 5.89], [3.12, 7.969, 5.89], [2.374, 0.297, 6.271], [6.309, 5.605, 6.271], [2.102, 4.612, 6.243], [6.036, 9.92, 6.243], [4.793, 2.616, 7.475], [3.18, 7.924, 7.475], [0.576, 1.629, 7.636], [4.51, 6.937, 7.636], [2.226, 4.519, 7.909], [6.161, 9.827, 7.909], [3.516, 2.037, 8.271], [1.903, 7.345, 8.271], [4.976, 4.005, 8.271], [3.363, 9.313, 8.271], [2.096, 0.502, 8.592], [6.031, 5.81, 8.592], [3.226, 3.8, 9.642], [7.145, 9.089, 9.657], [0.341, 0.283, 9.995], [4.284, 5.608, 9.997], [1.851, 2.226, 10.106], [5.747, 7.545, 10.11], [1.457, 5.081, 10.341], [5.375, 10.344, 10.307], [4.808, 2.698, 10.612], [3.117, 7.963, 10.688], [0.509, 1.661, 10.823], [4.42, 6.978, 10.863], [1.672, 4.983, 11.964], [5.54, 10.294, 11.934], [3.08, 4.16, 11.864], [6.893, 9.386, 11.913], [0.452, 1.471, 12.431], [4.389, 6.827, 12.488], [6.19, 4.094, 12.81], [4.334, 9.556, 12.732], [3.294, 1.167, 12.568], [1.681, 6.41, 12.753], [4.457, 2.916, 12.723], [2.775, 8.184, 12.824], [5.983, 1.277, 14.667], [8.72, 1.306, 14.709], [9.926, 3.851, 15.168], [9.87, 6.599, 14.928], [9.711, 9.608, 14.878], [7.184, 3.724, 14.922], [12.604, 6.682, 14.911], [12.51, 9.464, 15.038], [6.002, 0.004, 16.914], [8.741, 0.011, 16.956], [8.526, 2.658, 16.911], [8.472, 5.324, 16.809], [8.431, 7.976, 16.785], [11.404, 2.63, 16.921], [11.29, 5.307, 16.846], [11.194, 7.966, 16.796], [7.288, 1.33, 18.779], [10.062, 1.33, 18.779], [9.949, 3.984, 18.779], [9.836, 6.638, 18.779], [9.723, 9.292, 18.779], [7.175, 3.984, 18.779], [12.61, 6.638, 18.779], [12.497, 9.292, 18.779], [5.958, 0.003, 20.696], [8.731, 0.003, 20.696], [8.618, 2.657, 20.696], [8.506, 5.311, 20.696], [8.392, 7.965, 20.696], [11.392, 2.657, 20.696], [11.279, 5.311, 20.696], [11.166, 7.965, 20.696]]}, "notes_on_the_results": {"warnings": ["The first layer's atoms have moved sideways against one another by 0.6 Å in rms, so that layer has turned or rearranged under the rest of the film, and the results are for that structure. In PET-MAD this placing takes 1.37 J/m² to part, against a median of 0.99 for all 16."]}, "run_times": ["search of a film's placings with PET-MAD (80 atoms): 86 s on 16 vCPUs (AMD EPYC).", "r²SCAN+rVV10 relaxation of a slab, 5 runs (32 to 80 atoms): 74 to 311 s each on 16 vCPUs (AMD EPYC, Intel Xeon).", "r²SCAN+rVV10 levels of a slab (80 atoms): 55 s on 16 vCPUs (Intel Xeon)."]}